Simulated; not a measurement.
{"formula": "MnPt5Cu4", "space_group": "Pmma", "property": "orbital make-up of the electronic states", "method": {"name": "r²SCAN, with Löwdin's projections of the states", "program": "our DFT code", "known_error": "In our tests on 61 crystals, our DFT code and VASP agreed within 0.05 eV on a centre and 1 point on a share nine times in ten, but another choice of orbitals often changes a share by 10 to 60% of itself, and typically moves a centre by 0.1 eV, or by 0.3 for an early metal's d and 0.7 for a metal's p."}, "notes": ["Our DFT code projects the states on free atoms' orbitals, made orthogonal by Löwdin's method, and our own script averages over energy, so counts and shares are approximate.", "A shell's centre is the mean energy of the middle 80% of its filled states, over all its element's atoms, and its marks are the means around their 10% and 90% points. Its count includes its share of the bonds, so a formally empty shell has one too.", "Energies are from the Fermi level, and states are counted down to −12 eV. A shell may have gaps between its marks, so its centre is a mean and needn't be a level. Weight in a distant band can pull a mark far out, and the centre too.", "Densities of states are of both spins, and are converged to about 5%, except beside narrow peaks and in dips. Those at the Fermi level are averaged over about 0.1 eV, so beside a steep edge they take in its tail.", "The rest of the states lies in shells that aren't named, such as most elements' outer s, or in no orbital, as between the atoms. Most metals' empty p shells aren't projected on, so their neighbours' counts and shares take in part of that weight.", "These states are calculated without spin–orbit coupling, which would split Pt 5d.", "The remaining notes are on the crystal's structure and ground state.", "r²SCAN can give a metal moments that are too large, or that the real one lacks, and can choose the wrong order."], "caution": "The crystal's structure or ground state is in some doubt; see the notes after the results.", "values": {"filled_shells": {"Mn 3d": {"electrons_per_atom": 5.5, "centre_eV": -2.99, "lower_mark_eV": -5.2, "upper_mark_eV": -1.0}, "Pt 5d": {"electrons_per_atom": 9.2, "centre_eV": -3.11, "lower_mark_eV": -5.4, "upper_mark_eV": -0.6}, "Cu 3d": {"electrons_per_atom": 9.7, "centre_eV": -2.32, "lower_mark_eV": -4.3, "upper_mark_eV": -0.9}}, "states_at_the_fermi_level_per_eV_per_atom": 0.5, "mean_states_per_eV_per_atom_in_ranges_from_the_fermi_level": {"−1.5 to 0 eV": 1.53, "−0.3 to 0 eV": 0.88, "0 to 0.3 eV": 0.44, "0 to 1.5 eV": 0.31}, "shares_at_the_fermi_level_percent": {"Pt 5d": 59, "Cu 3d": 20, "Mn 3d": 4, "the rest": 17}, "states_at_the_fermi_level_per_eV_per_atom_of_its_element": {"Mn 3d": 0.2, "Pt 5d": 0.59, "Cu 3d": 0.25}}, "structure": {"cell": {"a": 4.36, "b": 14.232, "c": 4.414}, "sites": [["Mn", "2e", 0.25, 0, 0.2169], ["Pt", "2f", 0.25, 0.5, 0.709], ["Pt", "4k", 0.25, 0.1047, 0.7148], ["Pt", "4k", 0.25, 0.3027, 0.7089], ["Cu", "4k", 0.25, 0.2057, 0.2056], ["Cu", "4k", 0.25, 0.4015, 0.2046]], "relaxed_in": "r²SCAN", "starting_structure": "a calculated one from the Alexandria database"}, "ground_state": {"method": "r²SCAN", "program": "our DFT code", "energy_above_hull_meV_per_atom": 51, "magnetic_order": "antiferromagnetic"}, "notes_on_the_results": {"notes": ["Within 1.5 eV of the Fermi level the density of states, per eV and atom and averaged over about 0.1 eV, is highest (2.30) at the lower end of that range. Within 1.5 eV of the Fermi level it is lowest (0.25) at +1.35 eV.", "The remaining notes are on the crystal's structure and ground state.", "The crystal's relaxation began in space group P4/mmm with 10 atoms in the primitive cell, and didn't keep that symmetry.", "Against the structure on which the magnetic orders were first compared, the lowest one's relaxation strains the crystal by up to 2.1% and shifts atoms by up to 0.20 Å."]}, "run_times": {"this_property": ["Our DFT code, r²SCAN single point with density of states (40 atoms, 96 k-points, 600-point k-mesh for the density of states, spin-polarised): 4.5 min on 16 vCPUs (AMD EPYC)."]}}